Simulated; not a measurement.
{"formula": "Ba4Ru3O10", "space_group": "Cmce", "property": "the elastic constants, and the bulk, shear and Young's moduli", "method": {"name": "small strains, starting from the crystal as relaxed in PBE+D3", "program": "our DFT code", "run_in": "PBE+D3", "as_run": ["Our DFT code strained the relaxed crystal, in PBE+D3."], "in_general": "The cell is strained slightly along each independent direction, its atoms are relaxed, and the elastic constants are read from the stresses, in the ground state's own method and magnetic order. The moduli are Hill's means for a dense polycrystal at 0 K. They say how a perfect crystal gives at first, and nothing of when it yields or breaks. Our DFT code, VASP or ABINIT gives the forces and stresses, and our own scripts fit the constants to them. Outside our DFT code they also relax the atoms, and they correct VASP's stress for its cutoff."}, "notes": ["Our DFT code strained the relaxed crystal, in PBE+D3."], "values": {"bulk_modulus_in_GPa": 105, "shear_modulus_in_GPa": 44, "Young's_modulus_in_GPa": 115}, "structure": {"cell": {"a": 5.762, "b": 13.248, "c": 13.093}, "sites": [["Ba", "8f", 0, 0.036, 0.3615], ["Ba", "8f", 0, 0.2384, 0.1111], ["Ru", "4a", 0, 0, 0], ["Ru", "8f", 0, 0.1245, 0.85], ["O", "8e", 0.25, 0.3766, 0.25], ["O", "8f", 0, 0.035, 0.153], ["O", "8f", 0, 0.2296, 0.3531], ["O", "16g", 0.2302, 0.1112, 0.9648]], "relaxed_in": "PBE+D3", "starting_structure": "a calculated one from the Materials Project"}, "notes_on_the_results": {"notes": ["Elastic constants in GPa (atoms relaxed under strains of about 1%, x along a and y in the plane of a and b): C₁₁ = 172, C₁₂ = 74.7, C₁₃ = 67.3, C₂₂ = 180, C₂₃ = 78.5, C₃₃ = 152, C₄₄ = 47.9, C₅₅ = 37.3, C₆₆ = 39.9.", "A polycrystal, by Hill's mean: bulk modulus 105 GPa, shear modulus 43.6 GPa, Young's modulus 115 GPa, Poisson's ratio 0.32."]}, "run_times": {"this_calculation": ["Our DFT code, PBE+D3 relaxation in a fixed cell for the elastic constants, 7 runs (34 atoms, 500 k-points, spin-polarised): from 12 min (4 steps) to 82 min (9 steps) on 16 vCPUs, summing to 4.9 h.", "Our DFT code, PBE+D3 single point for the elastic constants (34 atoms, 500 k-points, spin-polarised): 2.6 min on 16 vCPUs (AMD EPYC).", "Together these used 80 vCPU-hours."]}}